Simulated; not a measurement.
{"formula": "VPd6Zn5", "space_group": "Cmmm", "property": "electric field gradients and quadrupole couplings", "method": {"name": "r²SCAN", "program": "our DFT code", "known_error": "In our tests on 74 crystals, none a known magnet or with a U, 83 quadrupole couplings lay typically 10% from the measured ones, but small ones can be far off, and in four salts with nearly degenerate d orbitals Fe's Mössbauer splittings were mostly 1.6 to 3 times too large."}, "notes": ["The gradients are for atoms at rest. Vzz is the tensor's principal value of largest size. A coupling is the size of eQVzz/h, for the isotope's tabulated quadrupole moment Q (Stone, IAEA, INDC(NDS)-0833, 2021). A site's number counts its element's sites in the structure's order.", "The gradients are those of the magnetic state, whose order, uneven filling of the orbitals or slight distortion can give a site a gradient or an asymmetry that the structure's symmetry forbids. Where it makes a site's atoms differ, the largest is given. An NQR line leaves out the hyperfine field of that order, which would split it.", "The remaining notes are on the crystal's structure and ground state.", "r²SCAN can give a metal moments that are too large, or that the real one lacks, and can choose the wrong order."], "caution": "Some of these results are doubtful; see the notes after them.", "values": {"sites": {"V": {"Vzz_1e21_V_per_m2": 1.12, "asymmetry": 0.78, "Vzz_axis": "along a", "isotope": "51V", "quadrupole_coupling_size_MHz": 1.41, "highest_NQR_line_MHz": 0.283}, "Pd1": {"Vzz_1e21_V_per_m2": 3.85, "asymmetry": 0.88, "isotope": "105Pd", "quadrupole_coupling_size_MHz": 61.4, "highest_NQR_line_MHz": 16.6}, "Pd2": {"Vzz_1e21_V_per_m2": 5.31, "asymmetry": 0.06, "isotope": "105Pd", "quadrupole_coupling_size_MHz": 84.7, "highest_NQR_line_MHz": 25.4}, "Zn1": {"Vzz_1e21_V_per_m2": -2.28, "asymmetry": 0.0, "isotope": "67Zn", "quadrupole_coupling_size_MHz": 6.73, "highest_NQR_line_MHz": 2.02}, "Zn2": {"Vzz_1e21_V_per_m2": -1.51, "asymmetry": 0.08, "isotope": "67Zn", "quadrupole_coupling_size_MHz": 4.47, "highest_NQR_line_MHz": 1.34}, "Zn3": {"Vzz_1e21_V_per_m2": -1.67, "asymmetry": 0.24, "isotope": "67Zn", "quadrupole_coupling_size_MHz": 4.92, "highest_NQR_line_MHz": 1.46}}}, "structure": {"cell": {"a": 4.053, "b": 12.214, "c": 6.849}, "sites": [["V", "2a", 0, 0, 0], ["Pd", "4l", 0, 0.5, 0.2543], ["Pd", "8n", 0, 0.168, 0.2535], ["Zn", "2d", 0, 0, 0.5], ["Zn", "4i", 0, 0.3352, 0], ["Zn", "4j", 0, 0.3354, 0.5]], "relaxed_in": "r²SCAN", "starting_structure": "a calculated one from the Alexandria database"}, "ground_state": {"method": "r²SCAN", "program": "our DFT code", "energy_above_hull_meV_per_atom": 32, "magnetic_order": "antiferromagnetic"}, "notes_on_the_results": {"notes": ["By Löwdin's projections, V's d orbitals hold 3.82 electrons, and dxy + dx²−y² − (dxz + dyz)/2 − dz² is +0.05, with z along the axis of Vzz. These counts move charge from anions to cations, so they compare only between sites with like neighbours, and to about 0.03 electron. A positive imbalance makes Vzz more positive, but uneven p orbitals, which aren't counted, often outweigh it.", "The gradient at Pd1 and Pd2 is what is left of large parts that cancel. In our repeats of gradients over 0.3 × 10²¹ V/m² that passed our other checks, our DFT code's and VASP's sizes differed by over a quarter at 3 of 36 sites of Pd and 12 of 55 of Pt.", "At Pd1, Pd2, Zn1, Zn2 and Zn3, a coarser mesh of k-points may change the gradient by up to a quarter, or by 0.04 × 10²¹ V/m² where it is small.", "Where the asymmetry is near 1, Vzz's sign and axis say little."]}, "run_times": {"this_property": ["Our DFT code, r²SCAN single point with electric field gradients, 2 runs (24 atoms, spin-polarised): 82 s (576 k-points) and 1.8 min (270 k-points) on 16 vCPUs.", "Our DFT code, r²SCAN single point (24 atoms, 270 k-points, spin-polarised): 2.5 min on 16 vCPUs (Intel Xeon).", "Together these used 91 vCPU-minutes."]}}